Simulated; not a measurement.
{"formula": "Fe2RuGa", "space_group": "P4/mmm", "property": "magnetic ground state among collinear orders", "method": {"name": "r²SCAN", "program": "dft", "known_error": "On metals of V to Ni other than oxides and halides in our tests, it told rightly whether a magnet has a net moment or is an antiferromagnet in 82 of 96, made strong magnets' net moments 14% too large on average, and gave moments to 13 of 22 that have no magnetic order. Its competing phases and elements may have used any of our builds. Put on one zero, their energies agreed within 0.13 meV per atom in nine of ten, but about one magnetic run in fifty ended in another state."}, "notes": ["The moments are spins alone, and a site's is that within a sphere whose radius is about 0.4 of its atom's shortest bond.", "Moments that are too large can reverse the polarisation's sign, as they do in iron.", "r²SCAN puts the magnetic metals Cr, Fe and Co too low in energy beside many of their compounds, so one that has been made can seem unstable, most of all where that element is among its competing phases.", "In our tests r²SCAN made most magnetic metals' net moments too large, a few by over half. A weak moment can be several times too large, and even a large one may not be real."], "caution": "Some of these results are doubtful; see the notes after them.", "structure": {"cell": {"a": 3.646, "c": 3.917}, "sites": [["Fe", "2e", 0, 0.5, 0.5], ["Ru", "1a", 0, 0, 0], ["Ga", "1c", 0.5, 0.5, 0]], "relaxed_in": "r²SCAN", "starting_structure": "a calculated one from the Alexandria database"}, "values": {"magnetic_order": "ferromagnetic", "kind_of_order_is_decided_in_this_method": true, "net_moment_μB_per_formula_unit": 6.53, "magnetisation_T": 1.46, "site_moments_μB": {"Fe": 2.97, "Ru": 0.84, "Ga": -0.1}, "spin_polarisation_at_fermi_level_percent": -11, "list_of_orders": [{"order": "parallel spins", "energy_meV_per_magnetic_atom": 0}, {"order": "spins opposed in none of the Fe–Fe pairs at 2.58 Å, none at 3.65 Å and half at 3.91 Å", "energy_meV_per_magnetic_atom": 8.8}, {"order": "spins opposed in none of the Fe–Fe pairs at 2.58 Å, none at 3.65 Å and all at 3.91 Å", "energy_meV_per_magnetic_atom": 29}, {"order": "spins opposed in half of the Fe–Fe pairs at 2.58 Å, half at 3.65 Å and none at 3.91 Å", "energy_meV_per_magnetic_atom": 192}, {"order": "spins opposed in all of the Fe–Fe pairs at 2.58 Å, none at 3.65 Å and all at 3.91 Å", "energy_meV_per_magnetic_atom": 312}]}, "ground_state": {"method": "r²SCAN", "program": "dft", "energy_above_hull_meV_per_atom": 46}, "notes_on_the_results": {"notes": ["By their coarse meshes of k-points, the list's energies can be several meV off.", "The polarisation is averaged over about 0.1 eV, and is negative since it favours the minority spin.", "This is the lowest state found from 12 collinear starts. The list's distances and energies, per Fe, are from rougher runs with fewer k-points, on the structure relaxed from parallel spins. With the two compared states relaxed and with the full k-points, the best other state lies 9.8 meV per Fe higher. The best other state turns over less often than the simplest orders do, as with two layers up and two down, or unevenly, as with one spin in four. Against parallel spins, the lowest of the simplest lies at +28 meV per Fe with the full k-points. The list leaves out further states, from +200 up.", "The ground state leaves out spin–orbit coupling, which is strong on Ru, and can change or remove the moments, and with them the order and any gap."]}}